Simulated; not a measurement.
{"series": "Defects on In's site in InN, at a charge of +3, as scatterers of heat", "what_changes": "the guest", "about": "These values are gathered from the members' own records, and the series may have further members that aren't given here. A pair of members is compared in the methods that have both. The methods disagree on it if two put it in opposite orders, each by more than any stated margin, and it's otherwise too close to tell if one is within that margin. Signs are counted likewise. A percentage is null where the mean size is within the margin. Agreement between methods doesn't show that they're right.", "quantities": [{"quantity": "the thermal resistivity that 1e20 defects per cm³ add at 300 K, in m K/kW", "methods_and_checks": ["Each value is from VASP's force constants in that method, our T-matrix for one defect, and phono3py's Boltzmann equation, with our own sum over the three lowest branches. HSE06 and PBEsol take part of their force constants from r²SCAN, so the three aren't independent. Scattering by free carriers is left out, and for dopants that give them the measured added resistivity is typically four times r²SCAN's. For other impurities r²SCAN's is typically off by a factor of 1.6, either way. Both missed our pass mark of 1.5. Defects nearly always lower the conductivity, so the tally of signs says little here."], "members": [{"member": "Mo", "r²SCAN": 11.5, "HSE06": 11.2, "PBEsol": 12.0}, {"member": "W", "r²SCAN": 12.2, "HSE06": 12.0, "PBEsol": 12.7}], "agreement": {"all methods": {"on_each_member's_sign": {"agree": 2, "disagree": 0}, "on_each_pair's_order": {"agree": 1, "disagree": 0}}, "HSE06 against r²SCAN": {"on_each_member's_sign": {"agree": 2, "disagree": 0}, "on_each_pair's_order": {"agree": 1, "disagree": 0}, "mean_difference": -0.25, "mean_absolute_difference_as_percent_of_the_mean_size": 2.1, "mean_absolute_difference_in_changes_between_members_as_percent_of_their_mean_size": 14.3}, "PBEsol against r²SCAN": {"on_each_member's_sign": {"agree": 2, "disagree": 0}, "on_each_pair's_order": {"agree": 1, "disagree": 0}, "mean_difference": 0.5, "mean_absolute_difference_as_percent_of_the_mean_size": 4.2, "mean_absolute_difference_in_changes_between_members_as_percent_of_their_mean_size": 0.0}}}, {"quantity": "the fall in the conductivity, as a mean over directions, at 300 K with 1e20 defects per cm³, in per cent", "methods_and_checks": ["Each value is from VASP's force constants in that method, our T-matrix for one defect, and phono3py's Boltzmann equation, with our own sum over the three lowest branches. HSE06 and PBEsol take part of their force constants from r²SCAN, so the three aren't independent. Scattering by free carriers is left out, and for dopants that give them the measured added resistivity is typically four times r²SCAN's. For other impurities r²SCAN's is typically off by a factor of 1.6, either way. Both missed our pass mark of 1.5. Defects nearly always lower the conductivity, so the tally of signs says little here."], "members": [{"member": "Mo", "r²SCAN": 56.6, "HSE06": 59.0, "PBEsol": 56.7}, {"member": "W", "r²SCAN": 58.2, "HSE06": 60.5, "PBEsol": 57.9}], "agreement": {"margin": 1.0, "all methods": {"on_each_member's_sign": {"agree": 2, "disagree": 0}, "on_each_pair's_order": {"agree": 1, "disagree": 0}}, "HSE06 against r²SCAN": {"on_each_member's_sign": {"agree": 2, "disagree": 0}, "on_each_pair's_order": {"agree": 1, "disagree": 0}, "mean_difference": 2.35, "mean_absolute_difference_as_percent_of_the_mean_size": 4.1, "mean_absolute_difference_in_changes_between_members_as_percent_of_their_mean_size": 6.3}, "PBEsol against r²SCAN": {"on_each_member's_sign": {"agree": 2, "disagree": 0}, "on_each_pair's_order": {"agree": 1, "disagree": 0}, "mean_difference": -0.1, "mean_absolute_difference_as_percent_of_the_mean_size": 0.3, "mean_absolute_difference_in_changes_between_members_as_percent_of_their_mean_size": 25.0}}}, {"quantity": "the guest's mean stiffness against being moved alone, as a change in per cent from that of the atom that it replaces", "methods_and_checks": ["Each value is from VASP's force constants in that method, our T-matrix for one defect, and phono3py's Boltzmann equation, with our own sum over the three lowest branches. HSE06 and PBEsol take part of their force constants from r²SCAN, so the three aren't independent. Scattering by free carriers is left out, and for dopants that give them the measured added resistivity is typically four times r²SCAN's. For other impurities r²SCAN's is typically off by a factor of 1.6, either way. Both missed our pass mark of 1.5."], "members": [{"member": "Mo", "r²SCAN": 160.0, "HSE06": 166.0, "PBEsol": 163.0}, {"member": "W", "r²SCAN": 201.0, "HSE06": 205.0, "PBEsol": 203.0}], "agreement": {"margin": 2.0, "all methods": {"on_each_member's_sign": {"agree": 2, "disagree": 0}, "on_each_pair's_order": {"agree": 1, "disagree": 0}}, "HSE06 against r²SCAN": {"on_each_member's_sign": {"agree": 2, "disagree": 0}, "on_each_pair's_order": {"agree": 1, "disagree": 0}, "mean_difference": 5.0, "mean_absolute_difference_as_percent_of_the_mean_size": 2.8, "mean_absolute_difference_in_changes_between_members_as_percent_of_their_mean_size": 4.9}, "PBEsol against r²SCAN": {"on_each_member's_sign": {"agree": 2, "disagree": 0}, "on_each_pair's_order": {"agree": 1, "disagree": 0}, "mean_difference": 2.5, "mean_absolute_difference_as_percent_of_the_mean_size": 1.4, "mean_absolute_difference_in_changes_between_members_as_percent_of_their_mean_size": 2.4}}}]}